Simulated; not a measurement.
{"formula": "Na2HgSnSe4", "space_group": "I-4", "property": "relaxed structure and formation energy", "method": {"name": "r²SCAN+rVV10", "program": "dft", "known_error": "On compounds with a large volume per atom in our tests, it missed measured formation enthalpies by 0.06 eV per atom and volumes by 1.7% on average. Its competing phases and elements may have used any of our builds. Put on one zero, their energies agreed within 0.13 meV per atom in nine of ten, but about one magnetic run in fifty ended in another state."}, "notes": ["A learned potential took the relaxation's first steps, and DFT finished it. No distortion of lower symmetry was looked for, except any that an order of spins or orbitals brings, so the crystal may be unstable against one.", "The values with spin–orbit coupling rest on a further run, with no atom moved. All the others leave it out.", "The hull is built from a list of measured and predicted phases of these elements, in the same method. Most of those were relaxed by a learned potential and then loosely by DFT, which in a few left the potential's cell as it was.", "A label such as Na1 counts that element's sites, in the structure's order.", "Our list of phases has no other structure of this formula, so none was compared.", "The gap in r²SCAN+rVV10 is typically 20 to 30% too narrow, by our tests."], "structure": {"cell": {"a": 6.822, "c": 10.253}, "sites": [["Na", "2a", 0, 0, 0], ["Na", "2c", 0, 0.5, 0.25], ["Hg", "2b", 0, 0, 0.5], ["Sn", "2d", 0, 0.5, 0.75], ["Se", "8g", 0.2161, 0.2647, 0.6243]], "relaxed_in": "r²SCAN+rVV10", "before_relaxation": {"source": "a calculated one, made by putting other elements into a structure from the Materials Project or the Crystallography Open Database and relaxing it with the learned potential PET-OMat", "space_group": "I-4", "cell": {"a": 6.764, "c": 11.266}, "sites": [["Na", "2a", 0, 0, 0], ["Na", "2c", 0, 0.5, 0.25], ["Hg", "2b", 0, 0, 0.5], ["Sn", "2d", 0, 0.5, 0.75], ["Se", "8g", 0.2151, 0.2639, 0.6265]]}}, "values": {"formation_energy_eV_per_atom": -0.73, "energy_above_hull_meV_per_atom": 45, "cohesive_energy_eV_per_atom": 2.89, "band_gap_eV": 1.44, "gap_is_direct": true, "least_direct_gap_eV": 1.44, "density_g_per_cm3": 4.74, "volume_Å3_per_atom": 29.83, "magnetic_order": "none", "formation_energy_with_spin_orbit_eV_per_atom": -0.732, "band_gap_with_spin_orbit_eV": 1.4, "least_direct_gap_with_spin_orbit_eV": 1.4, "dimensions_of_bonding": 3, "is_polar": false, "nearest_neighbours_Å": {"Sn–Se": 2.53, "Hg–Se": 2.66, "Na–Se": 2.82}, "neighbours": {"Na1": "4 Se at 2.82 Å [NaSe₄ tetrahedron, angles 102 to 126°]", "Na2": "4 Se at 2.95 Å [NaSe₄, with angles of 101 and 128°]", "Hg": "4 Se at 2.66 Å [HgSe₄ tetrahedron, angles 103 to 123°]", "Sn": "4 Se at 2.53 Å [SnSe₄ tetrahedron, angles 105 to 119°]", "Se": "1 Sn at 2.53 Å, 1 Hg at 2.66 Å and 2 Na at 2.82 and 2.95 Å"}, "lowest_mixture_of_other_formulas": [{"formula": "Na2SnSe3", "space_group": "C2/c", "share_of_atoms": 0.75, "formation_energy_eV_per_atom": -0.949, "structure_is_by_analogy": true}, {"formula": "HgSe", "space_group": "P3_221", "share_of_atoms": 0.25, "formation_energy_eV_per_atom": -0.254, "structure_is_from": "the Materials Project"}], "energy_above_that_mixture_meV_per_atom": 45}, "notes_on_the_results": {"notes": ["Through its 4 Se, each Na shares corners with 4 Na (Na–Se–Na 95°), 4 Hg and 4 Sn. Through its 4 Se, Hg shares corners with 8 Na and 4 Sn. Through its 4 Se, Sn shares corners with 8 Na and 4 Hg.", "The formation energy is relative to bcc Na, solid Hg, grey Sn and trigonal Se.", "The HgSe in the mixture lies 24 meV per atom below its usual form, which is in space group F-43m (COD 9000047).", "No moments survive from a start with parallel spins.", "The band gap is direct, at Γ."]}, "run_times": {"relaxation_and_ground_state": ["r²SCAN+rVV10 single point, 3 runs (8 atoms): from 5 s (3×3×3 k-mesh) to 14 s (4×4×4 k-mesh, spin-polarised) on 4 vCPUs, summing to 28 s.", "r²SCAN+rVV10 relaxation, 2 runs (8 atoms, 4×4×4 k-mesh): 10 s (2 steps) and 33 s (7 steps) on 4 vCPUs (Intel Xeon).", "r²SCAN+rVV10 single point with band energies, 2 runs (8 atoms, 4×4×4 k-mesh): 9 s (bands at 41 k-points) and 9 s (bands at 3 k-points) on 4 vCPUs.", "r²SCAN+rVV10+SOC single point with band energies (8 atoms, 3×3×3 k-mesh, bands at 7 k-points): 14 s on 4 vCPUs (Intel Xeon 6975P-C).", "Together these used 6.9 vCPU-minutes."]}}